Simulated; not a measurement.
{"formula": "C14H30CoN2O16", "space_group": "P-1", "property": "magnetic ground state among collinear orders", "method": {"name": "r²SCAN+U+rVV10 (U = 2.3 eV on Co)", "program": "dft", "known_error": "On oxides and halides with a U in our tests, it told rightly whether a magnet has a net moment or is an antiferromagnet in 158 of 184, missed measured ordered moments by 0.3 μB on average, and gave an order to 10 of 11 that really have none. Its competing phases and elements may have used one too. Put on one zero, their energies agreed within 0.13 meV per atom in nine of ten, but about one magnetic run in fifty ended in another state."}, "notes": ["The moments are spins alone, and a site's is that within a sphere whose radius is about 0.4 of its atom's shortest bond.", "In our tests on oxides, the gap in r²SCAN with a U missed measured ones by 0.5 eV on average, and was about as often too wide as too narrow."], "caution": "Some of these results are doubtful; see the notes after them.", "values": {"magnetic_order": "ferromagnetic", "kind_of_order_is_decided_in_this_method": false, "net_moment_μB_per_formula_unit": 3.0, "magnetisation_T": 0.069, "site_moments_μB": {"Co": 2.65}, "list_of_orders": [{"order": "spins opposed in none of the Co–Co pairs at 6.63 Å, none at 8.57 Å and all at 9.85 Å", "energy_meV_per_magnetic_atom": -0.1}, {"order": "spins opposed in all of the Co–Co pairs at 6.63 Å, all at 8.57 Å and none at 9.85 Å", "energy_meV_per_magnetic_atom": -0.1}, {"order": "spins opposed in all of the Co–Co pairs at 6.63 Å, none at 8.57 Å and all at 9.85 Å", "energy_meV_per_magnetic_atom": -0.1}, {"order": "spins opposed in none of the Co–Co pairs at 6.63 Å, all at 8.57 Å and none at 9.85 Å", "energy_meV_per_magnetic_atom": -0.1}, {"order": "parallel spins", "energy_meV_per_magnetic_atom": 0}]}, "structure": {"cell": {"a": 6.631, "b": 8.567, "c": 9.851, "alpha": 103.53, "beta": 100.2, "gamma": 105.62}, "sites": [["N", "2i", 0.1739, 0.0521, 0.6289], ["H", "2i", -0.0082, 0.1915, 0.7241], ["H", "2i", -0.0126, 0.4636, 0.8991], ["H", "2i", 0.0806, 0.251, 0.5796], ["H", "2i", 0.1266, 0.9638, 0.6829], ["H", "2i", 0.2054, 0.2801, 0.9508], ["H", "2i", 0.2899, 0.8525, 0.0027], ["H", "2i", 0.219, 0.5483, 0.8875], ["H", "2i", 0.2714, 0.0786, 0.4425], ["H", "2i", 0.3148, 0.9056, 0.4978], ["H", "2i", 0.3524, 0.9946, 0.1574], ["H", "2i", 0.3299, 0.7651, 0.1964], ["H", "2i", 0.3264, 0.1384, 0.6897], ["H", "2i", 0.382, 0.5701, 0.4906], ["H", "2i", 0.3661, 0.6122, 0.2497], ["H", "2i", 0.3779, 0.2117, 0.0218], ["Co", "1a", 0, 0, 0], ["C", "2i", 0.0125, 0.1429, 0.6172], ["C", "2i", 0.055, 0.4152, 0.3795], ["C", "2i", 0.1249, 0.3201, 0.2576], ["C", "2i", 0.1627, 0.6235, 0.6162], ["C", "2i", 0.2008, 0.9745, 0.4839], ["C", "2i", 0.2141, 0.5396, 0.4949], ["C", "2i", 0.3452, 0.7503, 0.7392], ["O", "2i", 0.0228, 0.161, 0.2067], ["O", "2i", 0.1293, 0.451, 0.9108], ["O", "2i", 0.2318, 0.8976, 0.0828], ["O", "2i", 0.2408, 0.1752, 0.9472], ["O", "2i", 0.2772, 0.4002, 0.2171], ["O", "2i", 0.3599, 0.7311, 0.864], ["O", "2i", 0.4127, 0.7373, 0.2735], ["O", "2i", 0.4742, 0.8654, 0.7093]], "relaxed_in": "r²SCAN+U+rVV10 (U = 2.3 eV on Co)", "starting_structure": "a measured one from the Crystallography Open Database"}, "ground_state": {"method": "r²SCAN+U+rVV10", "program": "dft", "energy_above_hull_meV_per_atom": 98}, "notes_on_the_results": {"notes": ["By their coarse meshes of k-points, the list's energies can be several meV off.", "The lowest orders that were compared lie within 1 meV per magnetic atom of each other, so in this method the crystal would order only below about 10 K, if at all, unless other pairs of spins couple more strongly.", "Its volume ends 5% smaller and its cell's b ends 6% shorter than in the measured structure from which it began. The calculation leaves out thermal and zero-point expansion.", "The lowest calculated mixture of competing phases rests on the fitted energy of Co, with which that metal's compounds are usually off by 0.1 eV for each of its atoms, and seldom by over 0.3. Alloys and other metal-rich compounds of Co are left out in r²SCAN+U+rVV10, and one of them might lower the mixture.", "The magnetic order is undecided, since the lowest states are too close to rank with confidence. One of them has opposed spins and no net moment, and the values are for another.", "No state is clearly lower than this one, of those found from 13 collinear starts. The list's distances and energies, per Co, are from rougher runs with fewer k-points, on the structure relaxed from parallel spins. With the full k-points, and relaxed only where that promised a gain, the best other state lies 0.1 meV per Co lower. That is so slight that parallel spins are shown by convention. The list leaves out further states, from 0.0 up.", "The electrons with a U may settle in several states, and this is the lowest that a search found in this cell."]}}